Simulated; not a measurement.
{"formula": "Ba2Ag2SeS2", "space_group": "C2/m", "property": "electronic permittivity and Born charges", "method": {"name": "HSE06 perturbation theory, with the ions held, on the structure from r²SCAN+rVV10", "program": "dft", "known_error": "In our tests of HSE06 on 19 crystals without moments, the electronic permittivity was typically 2% from the measured one, and at worst 35% too low."}, "notes": ["The indices and the reflectance, at normal incidence, hold well below the gap and above the vibrations, and the polarisability is by Clausius and Mossotti's relation. A single permittivity is a mean over directions, and the single index and the reflectance follow from the mean electronic permittivity. The principal indices are listed lowest first, and the birefringence is their spread.", "Tensors have x along a and y in the plane of a and b, and a Born tensor is that of the atom at its site's listed position, with a row for each direction of the field.", "The structure's stability wasn't tested in HSE06.", "The remaining notes are on the crystal's structure and ground state.", "r²SCAN+rVV10 puts Cu's and Ag's filled d levels too high, so such a compound's gap is typically 0.6 to 1.1 eV too narrow, and can close."], "caution": "Some of these results are doubtful; see the notes after them.", "structure": {"cell": {"a": 14.774, "b": 4.441, "c": 6.268, "beta": 107.67}, "sites": [["Ag", "4i", 0.0912, 0, 0.6856], ["Ba", "4i", 0.3402, 0, 0.8073], ["Se", "2a", 0, 0, 0], ["S", "4i", 0.3249, 0, 0.3039]], "relaxed_in": "r²SCAN+rVV10", "starting_structure": "a calculated one from the Alexandria database"}, "values": {"electronic_permittivity": 5.69, "refractive_index": 2.38, "principal_refractive_indices": [2.297, 2.424, 2.431], "birefringence": 0.134, "reflectance_below_the_gap": 0.167, "electronic_polarisability_Å3_per_formula_unit": 28.5, "electronic_permittivity_tensor": [[5.63, 0, -0.3], [0, 5.91, 0], [-0.3, 0, 5.52]], "born_charges_e": [{"site": "Ag", "mean": 1.07, "tensor": [[1.01, 0, -0.41], [0, 1.38, 0], [-0.38, 0, 0.83]]}, {"site": "Ba", "mean": 2.65, "tensor": [[2.71, 0, 0.24], [0, 2.51, 0], [0.13, 0, 2.73]]}, {"site": "Se", "mean": -2.4, "tensor": [[-2.66, 0, 0.04], [0, -2.22, 0], [0.09, 0, -2.32]]}, {"site": "S", "mean": -2.52, "tensor": [[-2.38, 0, 0.16], [0, -2.77, 0], [0.21, 0, -2.4]]}]}, "ground_state": {"method": "r²SCAN+rVV10", "program": "dft", "energy_above_hull_meV_per_atom": 53, "magnetic_order": "none"}, "notes_on_the_results": {"notes": ["Those differ slightly, which adds to the error of any difference between the runs, and can by itself fail a check.", "The field's first k-mesh was too coarse, so HSE06's response is from a finer one.", "Where the gap without exact exchange is narrow or closed, as it is here, HSE06's electronic permittivity can be far off."]}, "run_times": {"this_property": ["HSE06 single point (7 atoms, 24 k-points): 10 s on 16 vCPUs (AMD EPYC).", "HSE06 DFPT permittivity and Born charges with their ground state (7 atoms, 24 k-points): 10 min on 16 vCPUs (AMD EPYC).", "r²SCAN DFPT permittivity and Born charges with their ground state (7 atoms, 24 k-points): 85 s on 4 vCPUs (Intel Xeon).", "r²SCAN DFPT permittivity and Born charges with their ground state (7 atoms, 80 k-points, further k-points of its own for the field's response): 32 s on 16 vCPUs (AMD EPYC).", "HSE06 DFPT permittivity and Born charges with their ground state (7 atoms, 100 k-points, further k-points of its own for the field's response): 2.1 min on 32 vCPUs (AMD EPYC).", "Together these used 4.1 vCPU-hours."]}}